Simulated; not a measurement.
{"formula": "Hf4TiPd", "space_group": "P4/mmm", "property": "plasma frequency and Fermi velocity", "method": {"name": "r²SCAN", "program": "The DFT code and BoltzTraP2 26.3.1", "known_error": "In our tests on 28 metals, its plasma frequencies missed the measured ones by 13% in the median and were mostly too high, most of all in the magnets Fe and FeSn, at 1.7 and 2.6 times the measured."}, "notes": ["BoltzTraP2 interpolated the bands from 544 irreducible k-points. The sums over the Fermi surface are at 300 K, without spin–orbit coupling. The plasma frequency is Drude's, unscreened. All electrons are taken to have one mean free path λ, which isn't calculated. Correlations that make electrons heavier are left out.", "These are the figures of the magnetic order that is given, and can change much with that order.", "The remaining notes are on the crystal's structure and ground state.", "r²SCAN can give a metal moments that are too large, or that the real one lacks, and can choose the wrong order."], "values": {"plasma_frequency_eV": 3.16, "rms_fermi_velocity_1e5_m_per_s": 2.64, "resistivity_times_mean_free_path_1e-16_ohm_m2": 14.8, "lowest_plasma_frequency_eV": 2.81, "highest_plasma_frequency_eV": 3.33, "resistivity_times_mean_free_path_along_best_axis_1e-16_ohm_m2": 13.1, "resistivity_times_mean_free_path_along_worst_axis_1e-16_ohm_m2": 19.7}, "structure": {"cell": {"a": 3.236, "c": 11.538}, "sites": [["Hf", "2g", 0, 0, 0.35], ["Hf", "2h", 0.5, 0.5, 0.1726], ["Ti", "1a", 0, 0, 0], ["Pd", "1d", 0.5, 0.5, 0.5]], "relaxed_in": "r²SCAN", "starting_structure": "a calculated one from the Alexandria database"}, "ground_state": {"method": "r²SCAN", "program": "dft", "energy_above_hull_meV_per_atom": 63, "magnetic_order": "antiferromagnetic"}, "notes_on_the_results": {"notes": ["The plasma frequency is 3.33 eV in the ab plane and 2.81 along c, with a root mean square of 3.16. On their own k-mesh, these sums have 1.11 states per eV and atom at the Fermi level.", "The resistivity times λ is 13.1 × 10⁻¹⁶ Ω m² in the ab plane and 19.7 along c, with a harmonic mean of 14.8."]}, "run_times": {"this_property": ["r²SCAN single point with band energies, 7 runs (12 atoms, 384 k-points, spin-polarised): from 34 s (bands at 92 k-points) to 2.0 min (bands at 40 k-points) on 16 vCPUs, summing to 9.6 min.", "BoltzTraP2, band interpolation and Boltzmann transport, 4 runs (12 atoms, 26 bands): from 4 s (40 irreducible k-points) to 7 s (544 irreducible k-points) on 4 vCPUs (AMD EPYC), summing to 23 s.", "Together these used 2.6 vCPU-hours."]}}